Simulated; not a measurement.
{"formula": "Ra2LuPuO6", "space_group": "Fm-3m", "property": "magnetic ground state among collinear orders", "method": {"name": "r²SCAN", "program": "dft", "known_error": "On compounds of Ce, Yb and the actinides in our tests, it told rightly whether a magnet has a net moment or is an antiferromagnet in 29 of 41, and gave moments to 30 of 43 that have no magnetic order."}, "notes": ["The moments are spins alone, and a site's is that within a sphere whose radius is about 0.4 of its atom's shortest bond.", "The values with spin–orbit coupling rest on a further run, with no atom moved and the spins started along c. All the others leave it out. A small change in an actinide's spin doesn't show that the coupling matters little.", "Nearly all the compounds of Ra from which the hull is built are copies of like elements' compounds, so a missing competing phase is likelier than usual.", "A partly filled 5f shell has several states in r²SCAN, and a calculation can end in one that is up to 0.1 eV per atom above the lowest, with another gap and another ranking of the magnetic orders.", "The moments on plutonium are the spins alone, without the orbital moment, which opposes the spin and is usually as large or larger. The real moments on plutonium, and their order, may be quite different, or they may vanish.", "r²SCAN puts the filled 5f levels of plutonium too high and the empty ones too low, so the real gap may be much wider than r²SCAN's, as it was by 1.5 to 2 eV in our tests of three dioxides."], "caution": "Some of these results are doubtful; see the notes after them.", "values": {"magnetic_order": "antiferromagnetic", "kind_of_order_is_decided_in_this_method": true, "net_moment_μB_per_formula_unit": 0.0, "site_moments_μB": {"Pu": [2.81, -2.81], "O": [0.04, -0.04]}, "with_spin_orbit": {"sizes_of_spin_moments_μB": {"Pu": 2.55}}, "without_it_on_the_same_k_points": {"sizes_of_spin_moments_μB": {"Pu": 2.81}}, "list_of_orders_from_another_structure_or_filling": [{"order": "the ground state's order (spins opposed in half of the Pu–Pu pairs at 6.15 Å)", "energy_meV_per_magnetic_atom": -1.8}, {"order": "parallel spins", "energy_meV_per_magnetic_atom": 0}, {"order": "spins opposed in 2/3 of the Pu–Pu pairs at 6.15 Å", "energy_meV_per_magnetic_atom": 0.6}]}, "structure": {"cell": {"a": 8.699}, "sites": [["Ra", "8c", 0.25, 0.25, 0.25], ["Lu", "4a", 0, 0, 0], ["Pu", "4b", 0.5, 0.5, 0.5], ["O", "24e", 0.2539, 0, 0]], "relaxed_in": "r²SCAN", "starting_structure": "a guess, made by putting other elements into another crystal's structure, with its cell estimated from like compounds, by learned potentials and a fit to DFT's volumes"}, "ground_state": {"method": "r²SCAN", "program": "dft", "energy_above_hull_meV_per_atom": 0}, "notes_on_the_results": {"notes": ["By their coarse meshes of k-points, the list's energies can be several meV off.", "The runs in the list of orders had another structure, spin state or filling of the orbitals than the ground state, so their energies don't measure the coupling of its spins.", "Spins are opposed in half of the Pu–Pu pairs at 6.15 Å and in all at 8.70 Å. The spins form alternating (111) layers, 5.0 Å apart. With its spins parallel, the net moment is 3.00 μB per formula unit, which counts the spin outside the spheres too.", "This is the lowest state found from 11 collinear starts. The list's distances and energies, per Pu, are from rougher runs with fewer k-points, on one structure close to the final one. With the two compared states relaxed and with the full k-points, this state lies 1.8 meV per Pu below parallel spins.", "Parallel spins gain 349 meV per Pu on leaving the crystal's symmetry, under which the electrons share a degenerate level's orbitals equally. That comes from filling some of those orbitals rather than others, together with the distortion, and mostly from the filling if the atoms hardly move. The comparison of the orders allows for it.", "Spin–orbit coupling, which the search of orders leaves out, splits an f shell's levels by itself, so the real crystal may gain nothing by distorting."]}}